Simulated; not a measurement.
{"formula": "Rb2O", "space_group": "Fm-3m", "property": "relaxed structure and ground state", "method": {"name": "r²SCAN", "program": "VASP 6.6.1", "in_general": "The crystal is relaxed with density functional theory in VASP, a plane-wave PAW code, using r²SCAN, a meta-GGA functional, with spin. DFT starts from a learned potential's guess (PET-MAD or PET-OMat) where that lies near the starting structure, and from the starting structure too where the guess goes far. A few collinear magnetic orders are tried wherever a moment survives, and the relaxation keeps the starting symmetry unless such an order lowers it. All this is at 0 K, for perfectly ordered crystals, without zero-point energy, spin–orbit coupling, a Hubbard U or long-range dispersion forces. VASP gives the energies, forces and stresses, and our own optimiser moves the atoms and the cell, with the stress corrected for the finite cutoff."}, "values": {"volume_Å3_per_atom": 25.67, "density_g_per_cm3": 4.03, "formation_energy_eV_per_atom": -1.063, "cohesive_energy_eV_per_atom": 2.5, "band_gap_eV": 1.82, "least_direct_gap_eV": 2.47, "magnetic_order": "none"}, "structure": {"cell": {"a": 6.753}, "sites": [["Rb", "8c", 0.25, 0.25, 0.25], ["O", "4a", 0, 0, 0]], "relaxed_in": "r²SCAN", "starting_structure": "a measured one from the Crystallography Open Database", "before_relaxation": {"space_group": "Fm-3m", "cell": {"a": 6.74}, "sites": [["Rb", "8c", 0.25, 0.25, 0.25], ["O", "4a", 0, 0, 0]]}}, "measured": ["Measured at an unlisted temperature: a = 6.740 Å (Wyckoff, Crystal Structures, volume 1, 1963; COD 9009067). The relaxed volume is 0.6% larger."], "notes_on_the_results": {"notes": ["Relaxed Rb₂O: space group Fm-3m, 3 atoms in the primitive cell, 25.67 Å³ per atom, 4.03 g/cm³", "Neighbours: Rb has 4 O at 2.92 Å [RbO₄ tetrahedron]. O has 8 Rb at 2.92 Å [ORb₈ cube]. The shortest Rb–Rb distance is 3.38 Å.", "Formation energy: −1.063 eV per atom, from bcc Rb (space group Im-3m) and O₂ molecules.", "Cohesive energy: 2.50 eV per atom, from free atoms. The elements' own are Rb 0.75, O 2.81.", "Magnetism: no moments survive from a start with parallel spins.", "Band gap (r²SCAN): 1.82 eV, indirect, from X to Γ. The least direct gap is 2.47 eV, at Γ."]}, "run_times": {"this_calculation": ["VASP, r²SCAN single point, 2 runs (3 atoms): 34 s (7×7×7 k-mesh) and 99 s (4×4×4 k-mesh, spin-polarised, light settings) on 4 vCPUs (AMD EPYC).", "The learned potential PET-OMat, finite-difference Hessian to precondition DFT's relaxation (3 atoms): 9 s on 4 vCPUs (Intel Xeon).", "VASP, r²SCAN relaxation (3 atoms, 4×4×4 k-mesh, 3 steps): 56 s on 4 vCPUs (AMD EPYC).", "VASP, r²SCAN single point with band energies (3 atoms, 5×5×5 k-mesh, bands at 65 k-points): 53 s on 4 vCPUs (AMD EPYC).", "Together these used 17 vCPU-minutes."]}}